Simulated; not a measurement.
{"formula": "Na5GeP3", "space_group": "P2_1/c", "property": "lattice thermal conductivity", "of": {"temperature_K": 600}, "method": {"name": "the phonons' Boltzmann equation with three-phonon, four-phonon and isotope scattering, and wave-like tunnelling between branches, on forces from r²SCAN", "program": "The DFT code, phono3py 4.13 and FourPhonon 1.3, with our own scripts for the force constants", "known_error": "In our tests near 300 K, some in PBEsol, crystals that were too anharmonic for this method or had imaginary modes came out at 0.3 to 4 times the measured value."}, "notes": ["The crystal is taken as perfectly ordered, and any mixing of its elements on one kind of site, as in a solid solution, would usually lower the conductivity, and greatly if their masses differ widely.", "An element's sites are numbered in the order in which the structure lists them.", "Wavevectors q are in the reciprocal axes of the conventional cell.", "The remaining notes are on the crystal's structure and ground state.", "The gap in r²SCAN is typically 20 to 30% too narrow, by our tests."], "caution": "Some of these results are doubtful; see the notes after them.", "structure": {"cell": {"a": 8.023, "b": 7.326, "c": 15.357, "beta": 121.38}, "sites": [["Na", "4e", 0.0607, 0.0053, 0.2418], ["Na", "4e", 0.2519, 0.5323, 0.584], ["Na", "4e", 0.3338, 0.6498, 0.2583], ["Na", "4e", 0.3408, 0.1636, 0.9191], ["Na", "4e", 0.413, 0.0164, 0.5877], ["Ge", "4e", 0.0141, 0.1427, 0.5865], ["P", "4e", 0.0206, 0.1868, 0.4336], ["P", "4e", 0.2632, 0.7376, 0.4191], ["P", "4e", 0.3112, 0.2358, 0.7272]], "relaxed_in": "r²SCAN", "starting_structure": "a calculated one from the Materials Project"}, "values": {"conductivity_W_per_m_K": null}, "ground_state": {"method": "r²SCAN", "program": "dft", "energy_above_hull_meV_per_atom": 0, "magnetic_order": "none"}, "notes_on_the_results": {"notes": ["The conductivity isn't settled, since in displacements as large as thermal motion's at 600 K the cubic forces are 34.3% of the harmonic ones, and we trust force constants of the lattice at rest only up to 30%. The fitted force constants give no imaginary phonon.", "Its phonons' widths are on average 10.2% of their frequencies, where we trust this perturbation theory only up to 8%. Without four-phonon scattering, whose calculated rates are unsure once they are so high, the mean width would be 6.2%. The solution itself came to 0.62 W/(m K), as a mean over directions. That and the figures below may be far off, and count as no values. In our tests, crystals that were too anharmonic mostly came out at 0.4 to 0.9 times their measured conductivities, but CuI at 4 times. The force constants were fitted to the forces in 70 randomly displaced supercells, with Born charges found by perturbation theory with r²SCAN.", "By direction, the solution came to 0.70 W/(m K) along a, 0.57 along b and 0.64 along c, and its principal values are 0.57, 0.58 and 0.70. The lowest lies along b.", "The heat capacity is 1.90 MJ/(m³ K). In displacements as large as classical thermal motion's, the cubic forces are 34% of the harmonic ones. The strongest bonds set that figure, which says little of a loosely held atom. Over all the modes, most of which carry little heat, the phonons' widths are on average 10.2% of their frequencies, and would be 6.2% without four-phonon scattering. Four-phonon collisions make 30% of the scattering of those that carry the heat.", "Half of the heat is carried by phonons below 40 cm⁻¹, and nine tenths below 187, in a spectrum that reaches 361. Half is carried by free paths of over 2.6 nm, in modes that hold 0.53% of the heat capacity. Half is carried by phonons that are faster than 2.3 km/s, and half by those that live longer than 1.1 ps. These medians follow whichever modes still carry the heat, so more scattering can raise them.", "By frequency, in steps of 50 cm⁻¹ from zero, the shares of the heat are 56, 18, 9, 8, 3 and 2%, with 4% above 300. By branch, counted from the lowest at each wavevector, the first 6 carry 17, 23, 17, 3, 5 and 2%, and the other 102 together 34%.", "These are the 8 modes with the largest shares of the heat on this mesh of 147 wavevectors, each with its number of equivalent wavevectors, its frequency, speed and lifetime, and their joint share: branch 3 at q = (1/7, 0, 0), ×2, 34 cm⁻¹, 4.6 km/s, 3.5 ps, 5.0%; branch 3 at q = (1/7, 0, −1/3), ×2, 38 cm⁻¹, 4.8 km/s, 2.3 ps, 4.2%; branch 1 at q = (1/7, 0, −1/3), ×2, 21 cm⁻¹, 2.9 km/s, 5.6 ps, 3.7%; branch 2 at q = (0, 1/7, 0), ×2, 20 cm⁻¹, 3.1 km/s, 5.9 ps, 3.6%; branch 2 at q = (1/7, 0, −1/3), ×2, 23 cm⁻¹, 3.0 km/s, 4.4 ps, 3.1%; branch 2 at q = (1/7, 1/7, 0), ×4, 26 cm⁻¹, 2.6 km/s, 3.7 ps, 3.1%; branch 3 at q = (0, 1/7, 0), ×2, 28 cm⁻¹, 4.1 km/s, 2.5 ps, 2.7%; branch 2 at q = (1/7, 1/7, −1/3), ×4, 27 cm⁻¹, 2.7 km/s, 2.7 ps, 2.5%. The modes nearest Γ also stand for the longer waves that the mesh misses, so their shares, and those of the lowest frequencies, depend on the mesh. The four-phonon rates are sampled at random, so the lifetime and share of a mode that is scattered mostly that way can be far off.", "It would be 18% higher without four-phonon scattering, the same with one isotope of each element, and the same by relaxation times, which treat every collision as resisting the flow. Tunnelling between modes gives 70% of it, or 0.43 W/(m K), which is left out of the shares of the heat above. Our own correction for the longest sound waves, which phono3py's mesh samples poorly, gives 6% of the conductivity. In grains of 100 nm, whose walls scatter every phonon, it is 0.61 W/(m K), or 98% as much. That includes 0.43 W/(m K) of tunnelling, which was calculated again with the walls' scattering added to the modes' widths. Of the heat in those grains, tunnelling aside, half is carried below 44 cm⁻¹ and nine tenths below 191, and the lowest three branches carry 54%. With tunnelling, the conductivity within such a grain is 0.68 W/(m K) along a, 0.56 along b and 0.63 along c. Tunnelling isn't calculated again for the mean values without four-phonon scattering and with one isotope of each element, but is held at 0.43 W/(m K).", "By the fitted force constants, the lowest optical mode at Γ is 51 cm⁻¹, with 54% of its kinetic energy on Na (40% on Na2), 24% on P and 22% on Ge; and the lowest mode of the waves that double the cell, at q = (0, 0, 1/2), is 32 cm⁻¹, moving the atoms mostly along a, with 45% of its kinetic energy on Na (14% on Na2), 30% on P (11% on P1) and 25% on Ge. Under 40 cm⁻¹ the fit can be off by tens of cm⁻¹, and can hide a weak instability. A mode can be low because its atoms are heavy, so these shares needn't show which atom is held most loosely.", "At 600 K its phonons are strongly damped. Heat then also shifts their frequencies, which is left out, and can change the value by a third or more.", "A separate calculation of its harmonic spectrum, by frozen waves, found no imaginary mode at its own wavevectors.", "The remaining notes are on the crystal's structure and ground state.", "Learned potentials relaxed some other structures of this formula and put them higher, and DFT didn't calculate them, so one may still be lower."]}, "run_times": {"this_property": ["Drawing of randomly displaced supercells: 6 s on 4 vCPUs (AMD EPYC).", "r²SCAN single point, 74 runs: from 16 s (108 atoms, 4 k-points) to 1.9 min (180 atoms, 2×2×2 k-mesh) on 16 vCPUs (Intel Xeon), summing to 52 min.", "r²SCAN DFPT permittivity and Born charges with their ground state (36 atoms, 36 k-points, further k-points of its own for the field's response): 4.2 min on 16 vCPUs (Intel Xeon).", "phono3py and FourPhonon, phonon Boltzmann transport with three-phonon scattering and randomly sampled four-phonon processes, after a fit of force constants to given forces (36 atoms, 147 three-phonon q-points): 15 min on 16 vCPUs (AMD EPYC).", "Together these used 19 vCPU-hours."]}}